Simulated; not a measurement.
{"formula": "CeHg2In3Br6", "space_group": "C2/m", "property": "relaxed structure and formation energy", "method": {"name": "r²SCAN+U (U = 1 eV on Ce)", "program": "dft", "known_error": "On oxides and halides of Ce and uranium in our tests, it missed measured formation enthalpies by 0.04 eV per atom on average."}, "notes": ["The values with spin–orbit coupling rest on a further run, with no atom moved and the spins started along c. All the others leave it out.", "The hull is built from a list of measured and predicted phases of these elements, in the same method. Most of those were relaxed by a learned potential and then loosely by DFT, which in a few left the potential's cell as it was.", "The energies of the metals with a U, and of O₂, F₂ and Cl₂, each have a shift that is fitted to measured formation enthalpies.", "A label such as In1 counts that element's sites, in the structure's order.", "Our list of phases has no other structure of this formula, so none was compared.", "The electrons with a U may settle in several states, and this is the lowest that a search found in this cell. The moment on Ce is the spin alone, without the orbital moment, which opposes the spin and is usually larger.", "The formation energy isn't corrected for spin–orbit coupling.", "r²SCAN+U can choose the wrong magnetic order, or give one to a crystal that really has none."], "caution": "Some of these results are doubtful; see the notes after them.", "structure": {"cell": {"a": 16.075, "b": 8.127, "c": 6.768, "beta": 95.79}, "sites": [["Ce", "2a", 0, 0, 0], ["Hg", "4i", 0.3553, 0, 0.2243], ["In", "2d", 0, 0.5, 0.5], ["In", "4e", 0.25, 0.25, 0], ["Br", "4i", 0.1356, 0, 0.7433], ["Br", "8j", 0.0923, 0.2552, 0.2364]], "relaxed_in": "r²SCAN+U (U = 1 eV on Ce)", "before_relaxation": {"source": "a calculated one from the Alexandria database", "space_group": "C2/m", "cell": {"a": 16.284, "b": 8.426, "c": 6.981, "beta": 91.3}, "sites": [["Ce", "2a", 0, 0, 0], ["Hg", "4i", 0.351, 0, 0.2389], ["In", "2d", 0, 0.5, 0.5], ["In", "4e", 0.25, 0.25, 0], ["Br", "4i", 0.1425, 0, 0.7559], ["Br", "8j", 0.0832, 0.2452, 0.227]]}}, "values": {"formation_energy_eV_per_atom": -1.078, "energy_above_hull_meV_per_atom": 63, "band_gap_eV": 0.0, "states_at_fermi_level_per_eV_per_atom": 0.014, "unenhanced_sommerfeld_coefficient_mJ_per_K2_per_mol_of_atoms": 0.03, "density_g_per_cm3": 5.15, "volume_Å3_per_atom": 36.65, "magnetic_order": "ferromagnetic", "kind_of_order_is_decided_in_this_method": false, "net_moment_μB_per_formula_unit": 1.0, "band_gap_with_spin_orbit_eV": 0.0, "states_at_fermi_level_with_spin_orbit_per_eV_per_atom": 0.013, "dimensions_of_bonding": 3, "is_polar": false, "nearest_neighbours_Å": {"Hg–In": 2.83, "Ce–Br": 2.92}, "neighbours": {"Ce": "6 Br (2 at 2.92 and 4 at 2.93 Å) [CeBr₆ octahedron]", "Hg": "3 In (1 at 2.83 and 2 at 2.96 Å)", "In1": "2 Hg at 2.83 Å (180° apart) and 4 Br at 3.14 Å", "In2": "2 Hg at 2.96 Å and 4 Br (2 at 3.13 and 2 at 3.14 Å)", "Br1": "1 Ce at 2.92 Å and 2 In at 3.14 Å", "Br2": "1 Ce at 2.93 Å and 2 In at 3.13 and 3.14 Å"}, "lowest_mixture_of_other_formulas": [{"formula": "CeIn2Br5", "space_group": "Pnma", "share_of_atoms": 0.667, "formation_energy_eV_per_atom": -1.519, "structure_is_from": "Alexandria"}, {"formula": "InBr", "space_group": "Cmcm", "share_of_atoms": 0.167, "formation_energy_eV_per_atom": -0.765, "structure_is_from": "the Materials Project"}, {"formula": "Hg", "share_of_atoms": 0.167}], "energy_above_that_mixture_meV_per_atom": 63}, "notes_on_the_results": {"notes": ["DFT reaches this structure both by itself and after a learned potential has taken the relaxation's first steps. No distortion of lower symmetry was looked for, except any that an order of spins or orbitals brings, so the crystal may be unstable against one.", "The states at the Fermi level are averaged over about 0.1 eV. The mesh of k-points doesn't resolve so few, so they and the Sommerfeld coefficient are only rough.", "Through its 6 Br, Ce shares edges with 4 In, and corners with 4 In. Through its 4 Br, In1 shares corners with 4 Ce and 4 In (In–Br–In 139°). Through its 4 Br, In2 shares edges with 2 Ce, and corners with 4 In (In–Br–In 81 to 139°). That count leaves out Hg.", "The formation energy is relative to Ce's fitted energy, solid Hg, tetragonal In and solid Br₂.", "The magnetic order is undecided, since the states that were compared may fill their orbitals differently.", "Occupations of the f shells' natural orbitals, out of 1 for each spin, with U = 1 eV on Ce: Ce, majority 1.00, 0.04, 0.03 × 2, 0.01 × 3 and minority 0.02 × 3, 0.01 × 3, 0.00.", "It has no gap, as the valence and conduction bands overlap, by at least 0.08 eV.", "With spin–orbit coupling any gap is at most 0.03 eV.", "The crystal comes out as a metal with its U, which suits insulators: a U favours moments, and an order of charges or orbitals that would open a gap can be missed."]}, "run_times": {"relaxation_and_ground_state": ["The learned potential PET-MAD, first guess at the structure, which DFT may not use (12 atoms): 9 s on 4 vCPUs (AMD EPYC).", "r²SCAN+U single point, 10 runs (12 atoms): from 27 s (48 k-points, light settings) to 4.3 min (48 k-points, spin-polarised, light settings) on 4 vCPUs, summing to 13 min.", "r²SCAN+U single point, 9 runs (spin-polarised): from 11 s (24 atoms, 25 k-points, light settings) to 6.7 min (24 atoms, 48 k-points) on 16 vCPUs (AMD EPYC), summing to 11 min.", "r²SCAN+U search for the lowest filling of the orbitals, 3 runs (12 atoms, 9 k-points, spin-polarised, light settings): 19 to 53 s each on 4 vCPUs (AMD EPYC), summing to 1.9 min.", "r²SCAN+U relaxation, 6 runs (spin-polarised): from 30 s (12 atoms, 24 k-points, 2 steps) to 3.2 min (24 atoms, 48 k-points, 2 steps) on 16 vCPUs (AMD EPYC), summing to 9.1 min.", "r²SCAN+U relaxation (24 atoms, 48 k-points, spin-polarised, 2 steps): 4.4 min on 32 vCPUs (AMD EPYC).", "r²SCAN+U single point with band energies, 3 runs (12 atoms, 90 k-points, spin-polarised): from 21 s (bands at 21 k-points) to 33 s (bands at 103 k-points) on 16 vCPUs (AMD EPYC), summing to 77 s.", "r²SCAN+U single point with density of states (12 atoms, 48 k-points, 384-point k-mesh for the density of states, spin-polarised): 2.0 min on 16 vCPUs (AMD EPYC).", "r²SCAN+U+SOC single point with density of states (12 atoms, 48 k-points, 384-point k-mesh for the density of states): 7.7 min on 16 vCPUs (AMD EPYC).", "r²SCAN+U+SOC single point with band energies, 2 runs (12 atoms, 48 k-points): 5.5 min (bands at 11 k-points) and 17 min (with a search for the band edges over many further k-points) on 16 vCPUs (AMD EPYC).", "Together these used 18 vCPU-hours."]}}